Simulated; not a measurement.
{"formula": "Na3B20", "space_group": "Cmmm", "property": "electric field gradients and quadrupole couplings", "method": {"name": "r²SCAN", "program": "dft", "known_error": "In our tests on 74 crystals, 83 quadrupole couplings of various elements lay typically 10% from the measured ones, and within 25% four times in five, though small ones can be far off."}, "notes": ["The gradients are for atoms at rest. Vzz is the tensor's principal value of largest size. A coupling is the size of eQVzz/h, for the isotope's tabulated quadrupole moment Q (Stone, IAEA, INDC(NDS)-0833, 2021). A site's number counts its element's sites in the structure's order."], "values": {"sites": {"Na1": {"Vzz_1e21_V_per_m2": 0.86, "asymmetry": 0.45, "isotope": "23Na", "quadrupole_coupling_size_MHz": 2.17, "highest_NQR_line_MHz": 1.12}, "Na2": {"Vzz_1e21_V_per_m2": 0.56, "asymmetry": 0.51, "isotope": "23Na", "quadrupole_coupling_size_MHz": 1.4, "highest_NQR_line_MHz": 0.728}, "B1": {"Vzz_1e21_V_per_m2": 1.58, "asymmetry": 0.21, "Vzz_axis": "along c", "isotope": "11B", "quadrupole_coupling_size_MHz": 1.55, "highest_NQR_line_MHz": 0.78}, "B2": {"Vzz_1e21_V_per_m2": -1.47, "asymmetry": 0.14, "Vzz_axis": "along c (towards a neighbouring B)", "isotope": "11B", "quadrupole_coupling_size_MHz": 1.44, "highest_NQR_line_MHz": 0.724}, "B3": {"Vzz_1e21_V_per_m2": -1.51, "asymmetry": 0.11, "Vzz_axis": "towards a neighbouring B", "isotope": "11B", "quadrupole_coupling_size_MHz": 1.48, "highest_NQR_line_MHz": 0.743}, "B4": {"Vzz_1e21_V_per_m2": -1.65, "asymmetry": 0.55, "Vzz_axis": "towards a neighbouring B", "isotope": "11B", "quadrupole_coupling_size_MHz": 1.62, "highest_NQR_line_MHz": 0.848}, "B5": {"Vzz_1e21_V_per_m2": -1.11, "asymmetry": 0.13, "Vzz_axis": "towards a neighbouring B", "isotope": "11B", "quadrupole_coupling_size_MHz": 1.09, "highest_NQR_line_MHz": 0.546}, "B6": {"Vzz_1e21_V_per_m2": 0.69, "asymmetry": 0.34, "Vzz_axis": "along c", "isotope": "11B", "quadrupole_coupling_size_MHz": 0.679, "highest_NQR_line_MHz": 0.346}}}, "structure": {"cell": {"a": 5.677, "b": 18.62, "c": 4.128}, "sites": [["Na", "2a", 0, 0, 0], ["Na", "4i", 0, 0.3637, 0], ["B", "4j", 0, 0.2559, 0.5], ["B", "4l", 0, 0.5, 0.2011], ["B", "8n", 0, 0.1741, 0.208], ["B", "8q", 0.15, 0.1153, 0.5], ["B", "8q", 0.1557, 0.453, 0.5], ["B", "8q", 0.2289, 0.2024, 0.5]], "relaxed_in": "r²SCAN", "starting_structure": "a measured one from the Crystallography Open Database"}, "ground_state": {"method": "r²SCAN", "program": "dft", "energy_above_hull_meV_per_atom": 0, "magnetic_order": "none"}, "notes_on_the_results": {"notes": ["By Löwdin's projections, B1's p orbital along the axis of Vzz holds 0.70 electrons, and the two across it 0.89 each on average; B3's p orbital along the axis of Vzz holds 0.92 electrons, and the two across it 0.70 each on average; B4's p orbital along the axis of Vzz holds 0.97 electrons, and the two across it 0.74 each on average. These counts move charge from anions to cations, so they compare only between sites with like neighbours, and to about 0.03 electron. In our tests such counts followed large changes of a gradient, but not always those of about 10%.", "At Na1 and Na2, a coarser mesh of k-points may change the gradient by up to a quarter, or by 0.04 × 10²¹ V/m² where it is small."]}, "run_times": {"this_property": ["r²SCAN single point with electric field gradients, 2 runs (23 atoms): 6 s (432 k-points) and 12 s (936 k-points) on 16 vCPUs (AMD EPYC).", "r²SCAN single point (23 atoms, 432 k-points): 7 s on 16 vCPUs (AMD EPYC).", "Together these used 6.7 vCPU-minutes."]}}